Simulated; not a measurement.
{"title": "HCl breaking the Ge–Ge back bond of (*Ge)(*GeH)₂GeH, on Ge(110), with one H on each top Ge atom", "sort": "cleavage of a back bond", "process": "chemical etching, by neutral molecules or atoms in a vacuum, with no ions, light or solvent", "equation": "(*Ge)(*GeH)₂GeH + HCl(g) → (*GeH)₂GeHCl + *GeH", "notation": "A star marks an atom that is bound to the rest of the solid, a dot a dangling bond, and (g) one molecule or atom in the gas.", "surface": "Ge(110), with one H on each top Ge atom.", "molecules": ["HCl, hydrogen chloride"], "series": [{"series": "A molecule breaks one of a surface atom's bonds (the proton's relay: none; the surface: Ge(110), with one H on each top Ge atom; the site: 1; the bond: to *Ge (a back bond); the atom's end groups: H; the atom's bonds to the solid: 3)", "what_changes": "the etchant", "here": "HCl"}, {"series": "A molecule breaks one of a surface atom's bonds (the etchant: HCl; the proton's relay: none; the surface: Ge(110), with one H on each top Ge atom; the site: 1; the atom's end groups: H; the atom's bonds to the solid: 3; the kind of bond: one to the solid)", "what_changes": "the bond", "here": "to *Ge (a back bond)"}, {"series": "A molecule breaks one of a surface atom's bonds (the etchant: HCl; the proton's relay: none; the surface: Ge(110), with one H on each top Ge atom; the site: 1; the bond: to *Ge (a back bond); the atom's bonds to the solid: 3)", "what_changes": "the atom's end groups", "here": "H"}, {"series": "A molecule breaks one of a surface atom's bonds (the etchant: HCl; the proton's relay: none; the atom's end groups: H; the atom's bonds to the solid: 3; the kind of bond: one to the solid)", "what_changes": "the surface and its site, and where an atom has unlike bonds the one that breaks", "here": "Ge(110), with one H on each top Ge atom; site 1; (*Ge)(*GeH)₂GeH; bond to *Ge (a back bond)"}], "method": {"slab": "The slab was cut from the bulk crystal, with 5 atomic layers and an H-capped back. The lowest layer and its H are held. For this record DFT relaxed all but the 24 held atoms of the slab's 84 (Ge₆₀H₂₄), in a periodic cell of 12.00 by 11.31 Å at 90° (1.36 nm²) that is 27.5 Å high. The cell's sides and the held atoms' places were set beforehand, with our DFT code, another plane-wave PAW code.", "dft": "Plane-wave PAW DFT in VASP 6.6.1, with a cutoff of 500 eV, a 2×2 mesh of k-points shifted from Γ by 0.5 and 0.5 of a step, Gaussian smearing of 0.01 eV and a dipole correction. Each gas is one molecule in a box, at the same cutoff. The PAW datasets are VASP's Cl_h, Ge_GW, Ge_d and H_GW, whose projectors are applied in real space on slabs. Of an element's two, the one with the d shell as valence is for its atoms in the bonds that the search named, those that leave, those bound to N, O or F before the step, and a gas's. Structures were converged on r²SCAN+rVV10's own forces, to 0.045 eV/Å unless a doubt says otherwise, by our optimiser, in which a learned potential only chooses the next point. Each energy is then a single point from a fresh start, with its total moment held at a whole number. Where a closed shell on a slab had orbitals that polarise easily, or a narrow gap, a start with opposed moments was tried too, and a triplet if that won, if the gap was narrow or, in r²SCAN+rVV10, if one atom had filled and empty levels close together. A molecule with a small gap was tried at other total moments. Other methods began from r²SCAN+rVV10's moments, and on a slab kept an open shell's total. The lowest state is given, and that search can miss a lower one. The values in HSE06-D3(BJ), rev-vdW-DF2 and RPBE are such single points on r²SCAN+rVV10's structures, and not those methods' own minima or saddles. RPBE has no dispersion term, so can put a state that dispersion binds, as it does a large adsorbed molecule, far too high. Short launches in RPBE start each run, seed its spins, and print the charges of r²SCAN+rVV10's orbitals, which they then hold still. Their energies and forces, of which VASP can warn, aren't used. HSE06's exact exchange is on VASP's coarser grid (PRECFOCK = Fast), which by an estimate puts about 1% of such cases off by 0.02 to 0.05 eV, or over 10% of a small value.", "search": "Paths were searched with the potential PET-MAD (PET-MAD-S 1.6, learned from r²SCAN without spin), with D3(BJ) added. From 1 choice of reacting atoms it relaxed 96 poses with the bonds half made, tried to climb from 2 of them to saddles, and drove the bonds from 10 other starts, and found 11 paths, repeats included. 5 of the lowest paths were then tried in DFT. The record gives one that runs downhill from the gas if there is one, and otherwise the lowest, preferring those without side reactions. Each saddle has a negative curvature in DFT, and was followed down on both sides. A lower path, or another reaction altogether, may exist. Any barrier between the gas and the path's start wasn't searched for in DFT. Beside those counts, a second search from 22 new starts, with another learned potential, offered DFT two further paths. The lowest product was also sought by a second search, from new starts.", "clusters": "A value “on a cluster” is the slab's in HSE06-D3(BJ), plus the named method's less HSE06-D3(BJ)'s on H17ClGe7, which is cut from each structure around the reacting atoms, with H on its 13 cut bonds. A gas is its own cluster. Those runs are PySCF's, all-electron and scalar-relativistic (X2C), with density fitting and no counterpoise correction. The functionals are in x2c-TZVPPall with added diffuse functions, and the VV10 and rVV10 terms are evaluated on densities that were converged without them. Whatever the cluster leaves out, such as most of a molecule's binding by dispersion, stays the hybrid's. As a test of the cut, the change from r²SCAN+rVV10 to HSE06-D3(BJ) in the barrier differs by 0.02 eV between cluster and slab, or 1% of that value. In six steps of deposition, ωB97M-V's values on a cluster lay a mean 0.07 eV (6%) from its values on the whole slab in our DFT code, mostly binding more, and 0.19 eV (25%) for one adsorption.", "zero_point_terms": "They are harmonic, from the vibrations of 12 atoms at and around the reacting bonds, with all the others held. DFT's are from central differences of 0.03 Å, which soften the turning of an X–H, so that a free H₂'s or HF's reads up to about 200i cm⁻¹. "}, "known_errors": ["Where 17 saddles from the same search were set against experiments, mostly for small molecules on silicon and metals, r²SCAN+rVV10's energy from the gas was off by 0.38 eV on average (70% of their mean size), and too low in 16. Against seven measured activation energies of eliminations from silanes, halodisilanes and germanes in the gas, r²SCAN+rVV10 with zero-point terms was off by 0.18 eV on average (8%), and missed our mark on the changes between like reactions (0.28 eV off, or about 100% of their mean size). On those molecules ωB97M-V (7%) and CCSD(T) (5%) met our marks. The highest step of one atom's removal didn't predict the measured activation energies of eight whole etches of Si and SiO₂, and missed our mark. Three of those, all by halogens or their atoms, had a stage for which no path to a stable product was found, and the other five were off by 0.8 eV on average (about 80%). These checks, and any counts of repeated searches, are from calculations in our DFT code, another code. The quickest 26 of 28 steps that were searched afresh in both codes had the same sort of outcome, though in one a search found only a part of the path. Their r²SCAN+rVV10 barriers and other energies differed by a mean 0.018 eV (under 2%), and by at most 0.05 eV but for two reaction energies (0.13 and 0.28 eV), whose searches probably found different products. The other 2 weren't compared.", "In a random 44 steps with a whole barrier, a harder search from another seed moved that by a mean 0.04 eV (3%), and lowered no highest saddle by over 0.05 eV, but in two it found only a barrier 0.3 or 0.5 eV (5 or 48%) higher. Of eight with a partial or stray path, it lowered one by 1.05 eV (75% of those barriers' mean). Of 11 with no barrier, it gave a saddle in one. ", "Energies are electronic ones, extrapolated to no smearing, with no zero-point, thermal or entropy terms and no spin–orbit coupling. They hold for this slab and coverage, and the slab's size wasn't varied for this case."], "reacting_bonds": {"mechanism_searched": "The reacting Ge atom gains Cl, and the Ge atom from which it parts gains H.", "site_and_mechanism": "directly", "bonds_to_form": ["Ge49–Cl85", "Ge45–H86"], "bonds_to_break": ["Cl85–H86", "Ge49–Ge45"]}, "outcome": "One saddle was found on the path.", "values": [{"quantity": "barrier", "definition": "The energy of the saddle less that of the path's start.", "eV": {"r²SCAN+rVV10": 1.99, "HSE06-D3(BJ)": 2.05, "rev-vdW-DF2": 1.79, "RPBE": 2.12, "ωB97M-V on a cluster": 2.28}, "agreement": "The slab's 3 methods with dispersion span 0.26 eV, or 13% of r²SCAN+rVV10's value.", "zero_point_term_to_add_eV": {"r²SCAN+rVV10": -0.05}}, {"quantity": "saddle's energy from the gas", "definition": "The energy of the saddle less that of the reactants apart. It's negative where the saddle lies below the gas's level.", "eV": {"r²SCAN+rVV10": 1.85, "HSE06-D3(BJ)": 1.87, "rev-vdW-DF2": 1.64, "RPBE": 2.17, "ωB97M-V on a cluster": 2.14}, "agreement": "The slab's 3 methods with dispersion agree on the sign, and span 0.23 eV, or 12% of r²SCAN+rVV10's value. RPBE, without dispersion, has the same sign as r²SCAN+rVV10.", "zero_point_term_to_add_eV": {"r²SCAN+rVV10": -0.03}}, {"quantity": "reverse barrier", "definition": "The energy of the saddle less that of the path's end.", "eV": {"r²SCAN+rVV10": 1.91, "HSE06-D3(BJ)": 1.88, "rev-vdW-DF2": 1.74, "RPBE": 1.92, "ωB97M-V on a cluster": 2.19}, "agreement": "The slab's 3 methods with dispersion span 0.17 eV, or 9% of r²SCAN+rVV10's value.", "zero_point_term_to_add_eV": {"r²SCAN+rVV10": -0.08}}, {"quantity": "largest rise", "definition": "Each method's own largest rise from one state to a later one, between the reactants and the products, among the states that it calculated. In r²SCAN+rVV10 it's from the path's start to the saddle.", "eV": {"r²SCAN+rVV10": 1.99, "HSE06-D3(BJ)": 2.05, "rev-vdW-DF2": 1.79, "RPBE": 2.17, "ωB97M-V on a cluster": 2.28}, "agreement": "The slab's 3 methods with dispersion span 0.26 eV, or 13% of r²SCAN+rVV10's value.", "zero_point_term_to_add_eV": {"r²SCAN+rVV10": -0.05}}, {"quantity": "adsorption energy", "definition": "The energy of the path's start less that of the reactants apart. It's negative where the gas binds, before it reacts. Only places near the reacting sites were searched.", "eV": {"r²SCAN+rVV10": -0.14, "HSE06-D3(BJ)": -0.18, "rev-vdW-DF2": -0.15, "RPBE": 0.05, "ωB97M-V on a cluster": -0.13}, "agreement": "The slab's 3 methods with dispersion agree on the sign, and span 0.04 eV, or 29% of r²SCAN+rVV10's value. RPBE, without dispersion, has the opposite sign to r²SCAN+rVV10.", "zero_point_term_to_add_eV": {"r²SCAN+rVV10": 0.02}}, {"quantity": "reaction energy"}], "rate_constants": {"about": "log₁₀ of rates in s⁻¹ over one saddle at one site, by harmonic transition-state theory. Each takes its method's energies, and r²SCAN+rVV10's quantum vibrations of the atoms that the zero-point terms cover, with those under 50 cm⁻¹ raised to that. The spread is that of the methods with dispersion. It isn't the whole error, since tunnelling, other paths, anharmonic motion and the other atoms' entropy are left out. None is given where a barrier is too low for the theory, or from a molecule that the method binds by under 3kT. They haven't been checked against measurements, and aren't rates of growth or etching.", "tables": [{"of": "From the gas over the saddle. It's for a free site and an ideal gas at 1 Torr, and holds while adsorbed molecules mostly desorb again. None is given where they would mostly fill the site.", "rates": [{"celsius": 25, "log10_per_second": {"r²SCAN+rVV10": -27.6, "HSE06-D3(BJ)": -27.9, "rev-vdW-DF2": -24.0, "RPBE": -32.9, "ωB97M-V on a cluster": -32.5}, "spread_in_decades": 8.5}, {"celsius": 250, "log10_per_second": {"r²SCAN+rVV10": -14.3, "HSE06-D3(BJ)": -14.5, "rev-vdW-DF2": -12.2, "RPBE": -17.3, "ωB97M-V on a cluster": -17.1}, "spread_in_decades": 4.9}, {"celsius": 600, "log10_per_second": {"r²SCAN+rVV10": -7.1, "HSE06-D3(BJ)": -7.2, "rev-vdW-DF2": -5.9, "RPBE": -8.9, "ωB97M-V on a cluster": -8.7}, "spread_in_decades": 2.8}]}, {"of": "From the path's start over the saddle. The molecule can desorb instead, so this doesn't rank gases by how readily they react.", "rates": [{"celsius": 25, "log10_per_second": {"r²SCAN+rVV10": -20.7, "HSE06-D3(BJ)": -21.7, "rev-vdW-DF2": -17.3, "RPBE": null, "ωB97M-V on a cluster": -25.6}, "spread_in_decades": 8.3}, {"celsius": 250, "log10_per_second": {"r²SCAN+rVV10": null, "HSE06-D3(BJ)": -7.3, "rev-vdW-DF2": null, "RPBE": null, "ωB97M-V on a cluster": null}}]}, {"of": "Backwards from the path's end over the saddle.", "rates": [{"celsius": 25, "log10_per_second": {"r²SCAN+rVV10": -18.2, "HSE06-D3(BJ)": -17.7, "rev-vdW-DF2": -15.4, "RPBE": -18.4, "ωB97M-V on a cluster": -23.0}, "spread_in_decades": 7.6}, {"celsius": 250, "log10_per_second": {"r²SCAN+rVV10": -4.7, "HSE06-D3(BJ)": -4.4, "rev-vdW-DF2": -3.1, "RPBE": -4.8, "ωB97M-V on a cluster": -7.4}, "spread_in_decades": 4.3}, {"celsius": 600, "log10_per_second": {"r²SCAN+rVV10": 2.5, "HSE06-D3(BJ)": 2.7, "rev-vdW-DF2": 3.5, "RPBE": 2.5, "ωB97M-V on a cluster": 0.9}, "spread_in_decades": 2.6}]}]}, "notes": ["A separate search over sites and conformers found no product of this equation alone that lies more than 0.05 eV below this path's."], "states": {"about": "All of these are r²SCAN+rVV10's, unless a key names another method. An atom's number is its place in the cell, and a bonded neighbour is any atom within about 1.3 times the sum of the covalent radii, which at a saddle can be a mere contact. Energies count from the surface before the step, with any arriving gas far away. An imaginary wavenumber is from DFT's curvature along a direction that the optimiser's model gave, so its size is roughly a lower limit. Stiff vibrations are the harmonic ones above 1300 cm⁻¹, of the atoms around the reacting bonds alone. A slab's gap and edges are those of the whole thin slab at its k-points, surface states and underside included, so they aren't the material's own. Those points omit Γ, so they can overstate even the slab's gap, and serve only to compare states. Where a molecule has no bound empty level, its LUMO is a state of its box. The dipole is the whole cell's, and is positive where its positive end is on top. Bader's charges are left out where their basins were doubtful, and on a slab with covalent bonds between like atoms, where their signs can mislead. Hirshfeld's are on another scale, and are usually several times smaller. ", "in_order": [{"state": "the surface before the step", "is": "a minimum", "lengths_Å": {"Ge49–Ge45": 2.44}, "stiff_vibrations_per_cm": [2041, 2062, 2066], "bonded_neighbours_Å": {"Ge45": "Ge49 2.44, Ge28 2.45, Ge37 2.45, Ge39 2.45", "Ge49": "H73 1.54, Ge55 2.43, Ge57 2.43, Ge45 2.44"}, "hirshfeld_charges_e": {"Ge45": 0.0, "Ge49": 0.06}, "gap_eV": {"r²SCAN+rVV10": 2.13, "HSE06-D3(BJ)": 2.47}, "band_edges_from_the_vacuum_eV": {"r²SCAN+rVV10": {"highest_filled": -4.97, "lowest_empty": -2.84}, "HSE06-D3(BJ)": {"highest_filled": -5.15, "lowest_empty": -2.68}}, "dipole_e_Å": -0.01}, {"state": "the arriving gas", "is": "a molecule of HCl", "lengths_Å": {"Cl85–H86": 1.28}, "stiff_vibrations_per_cm": [2979], "bonded_neighbours_Å": {"Cl85": "H86 1.28", "H86": "Cl85 1.28"}, "hirshfeld_charges_e": {"Cl85": -0.11, "H86": 0.11}, "homo_lumo_gap_eV": {"r²SCAN+rVV10": 7.79, "HSE06-D3(BJ)": 8.3}}, {"state": "the path's start", "is": "a minimum", "energy_eV": -0.14, "lengths_Å": {"Ge49–Cl85": 4.67, "Ge45–H86": 4.6, "Cl85–H86": 1.29, "Ge49–Ge45": 2.43}, "stiff_vibrations_per_cm": [1976, 2065, 2068, 2815], "bonded_neighbours_Å": {"Ge45": "Ge49 2.43, Ge28 2.45, Ge37 2.45, Ge39 2.45", "Ge49": "H73 1.55, Ge45 2.43, Ge55 2.43, Ge57 2.43", "Cl85": "H86 1.29", "H86": "Cl85 1.29"}, "hirshfeld_charges_e": {"Ge45": 0.0, "Ge49": 0.06, "Cl85": -0.1, "H86": 0.08}, "gap_eV": {"r²SCAN+rVV10": 2.13, "HSE06-D3(BJ)": 2.47}, "dipole_e_Å": -0.2}, {"state": "the saddle", "is": "a saddle", "energy_eV": 1.85, "lengths_Å": {"Ge49–Cl85": 2.74, "Ge45–H86": 2.1, "Cl85–H86": 1.38, "Ge49–Ge45": 3.24}, "angles_deg": {"H86–Cl85–Ge49": 63, "Ge45–Ge49–Cl85": 71, "Cl85–H86–Ge45": 177, "Ge49–Ge45–H86": 49}, "stiff_vibrations_per_cm": [1568, 1994, 2039, 2041], "bonded_neighbours_Å": {"Ge45": "Ge39 2.48, Ge37 2.48, Ge28 2.49", "Ge49": "H73 1.55, Ge55 2.42, Ge57 2.42, Cl85 2.74", "Cl85": "H86 1.38, Ge49 2.74", "H86": "Cl85 1.38"}, "hirshfeld_charges_e": {"Ge45": -0.04, "Ge49": 0.16, "Cl85": 0.0, "H86": 0.03}, "gap_eV": {"r²SCAN+rVV10": 1.21, "HSE06-D3(BJ)": 1.58}, "dipole_e_Å": 0.0}, {"state": "the path's end", "is": "a minimum", "energy_eV": -0.06, "lengths_Å": {"Ge49–Cl85": 2.19, "Ge45–H86": 1.54, "Cl85–H86": 2.8, "Ge49–Ge45": 4.14}, "stiff_vibrations_per_cm": [2043, 2047, 2052, 2076], "bonded_neighbours_Å": {"Ge45": "H86 1.54, Ge28 2.43, Ge39 2.44, Ge37 2.44", "Ge49": "H73 1.54, Cl85 2.19, Ge55 2.46, Ge57 2.46", "Cl85": "Ge49 2.19", "H86": "Ge45 1.54"}, "hirshfeld_charges_e": {"Ge45": 0.04, "Ge49": 0.18, "Cl85": -0.14, "H86": -0.08}, "gap_eV": {"r²SCAN+rVV10": 2.13, "HSE06-D3(BJ)": 2.48}, "dipole_e_Å": -0.16}]}, "structures": {"about": "Positions in Å of the reacting groups and the atoms that hold them, with the vacuum along +z. The minima and saddles are r²SCAN+rVV10's. The slab is periodic in its plane, so two bonded atoms may be printed a cell apart.", "the path's start": "Ge28 6.00 1.41 11.23; Ge37 4.00 -1.42 13.22; Ge39 8.00 -1.42 13.23; Ge45 6.00 -0.01 13.21; Ge49 6.00 1.42 15.18; Ge55 3.99 2.80 15.21; Ge57 8.01 2.80 15.21; H73 6.00 0.51 16.44; Cl85 6.04 -1.51 18.82; H86 6.02 -0.78 17.75", "the saddle": "Ge28 6.00 1.38 11.32; Ge37 4.07 -1.40 13.26; Ge39 7.93 -1.40 13.26; Ge45 6.00 0.15 13.49; Ge49 6.00 2.27 15.93; Ge55 3.81 3.01 15.22; Ge57 8.19 3.01 15.22; H73 6.00 2.48 17.47; Cl85 5.99 -0.28 16.94; H86 5.99 -0.14 15.56", "the path's end": "Ge28 6.00 1.40 11.20; Ge37 4.00 -1.44 13.24; Ge39 8.00 -1.44 13.24; Ge45 6.00 -0.05 13.15; Ge49 6.00 2.46 16.44; Ge55 3.87 3.02 15.35; Ge57 8.13 3.02 15.35; H73 6.00 3.20 17.79; Cl85 5.99 0.37 17.09; H86 6.00 0.91 14.35"}, "run_times": ["search for the step's paths with the learned potential PET-MAD and D3(BJ) (86 atoms): 534 s on 16 vCPUs (AMD EPYC).", "starts for a second search with the learned potential PET-MAD and D3(BJ) (86 atoms): 257 s on 8 vCPUs (AMD EPYC).", "searches for saddles and their ends with a learned potential, and not DFT (86 atoms): 17 s on one shared H100.", "single points on a second search's paths with the learned potential PET-MAD and D3(BJ) (86 atoms): 33 s on 4 vCPUs (AMD EPYC).", "search for the lowest product with the learned potential PET-MAD and D3(BJ) (86 atoms): 205 s on 16 vCPUs (AMD EPYC).", "first guesses at the step's saddles with the learned potential PET-MAD and D3(BJ) (86 atoms): 267 s on 16 vCPUs (AMD EPYC).", "relaxations with a learned potential, and not DFT (86 atoms): 39 s on one shared H100.", "checks of the proposed structures with the learned potential PET-MAD and D3(BJ) (86 atoms): 17 s on 8 vCPUs (AMD EPYC).", "single points of a molecule or a capped cluster in HSE06-D3(BJ), ωB97M-V, r²SCAN+rVV10, in a triple-zeta basis, in PySCF, 4 runs (23 to 25 atoms): 182 to 374 s each on 16 vCPUs (AMD EPYC).", "single points of a molecule or a capped cluster in HSE06-D3(BJ), ωB97M-V, r²SCAN+rVV10, in a triple-zeta basis, in PySCF (2 atoms): 6 s on 8 vCPUs (AMD EPYC)."]}